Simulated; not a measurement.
{"formula": "BiIrS2", "space_group": "R-3m", "property": "Bader charges", "method": {"name": "r²SCAN, with Bader's analysis of the density", "program": "our DFT code", "known_error": "In our tests on over 100 crystals, our DFT code's and VASP's mean charges of an element differed by 0.01 e in the median, and by about 0.3 e at most, in perchlorates, where our DFT code's match a calculation with all the electrons."}, "notes": ["A Bader charge is not an oxidation state: in a salt it's usually smaller, and in an alloy it also counts how the atoms share the space.", "Our own script averages the atoms' charges, and gives any maximum of the density on a bond between two like atoms of a non-metal or metalloid to those atoms.", "Electrons between the atoms, as in an electride, count as an atom's unless the density has a maximum there.", "The values leave out spin–orbit coupling."], "values": {"mean_charges_e": {"Bi": 0.43, "Ir": 0.61, "S": -0.52}, "mean_basin_volumes_Å3": {"Bi": 32.6, "Ir": 15.7, "S": 20.2}}, "structure": {"cell": {"a": 3.566, "c": 24.17}, "sites": [["Bi", "3a", 0, 0, 0], ["Ir", "3b", 0, 0, 0.5], ["S", "6c", 0, 0, 0.1181]], "relaxed_in": "r²SCAN", "starting_structure": "a calculated one from the Open Quantum Materials Database"}, "ground_state": {"method": "r²SCAN", "program": "our DFT code", "energy_above_hull_meV_per_atom": 39, "magnetic_order": "none"}, "notes_on_the_results": {"notes": ["The remaining notes are on the crystal's structure and ground state.", "Spin–orbit coupling takes the ground state's density of states at the Fermi level from 0.16 to 0.20 per eV per atom."]}, "run_times": {"this_property": ["Our DFT code, r²SCAN single point with Bader charges (4 atoms, 2,700 k-points): 19 s on 4 vCPUs (AMD EPYC)."]}}